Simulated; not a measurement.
{"material": "amorphous Nd₀.₆Ca₀.₄O₁.₃ on monolayer MoS₂", "family": "amorphous insulators on monolayer channels", "design": {"channel": "MoS2", "host": "Nd", "guest": "Ca", "share": 0.4, "nitrogen": 0}, "what": "one cell of amorphous Nd₀.₆Ca₀.₄O₁.₃", "formula": "Ca17Nd26O56", "method": "Quenched from the melt with the learned potential PET-MAD, which also gave the vibrations, and relaxed with its cell in r²SCAN (our DFT code). The gap with vibrations is from one snapshot, so its difference from the gap at rest is noisy. A gap is at Γ. It passes over one filled level for every 20 anions, and up to as many empty ones that are spread over fewer than ten atoms. The optical permittivity is from r²SCAN in VASP.", "check_against_measurements": {"summary": "This method failed its check, against 20 barriers for holes by photoemission on MoS₂ and WS₂ of one or more layers. A change of insulator was 1.31 eV off (root mean square), where 0.5 was allowed and predicting no change gives 1.28. The values were 1.0 eV off, and the worst, one each of TiO₂ and ZnO, 2.5 eV. Three changes of channel on silica were 0.95 eV off, against 0.57. Six conduction edges by internal photoemission were from 0.4 eV too low to 1.4 eV too high. These figures are from before hydrogen was tethered to the anions in the melt. The channel's gap, which the barrier for electrons subtracts, is unchecked, as are the density, the permittivity and the bonds.", "properties": {}}, "known_limit": "Where our DFT code holds a lanthanide's 4f shell in the core, it uses pslibrary's PAW files with an added f projector. That projector was set by agreement with VASP, so a repeat in VASP isn't wholly independent.", "caveats": ["The learned potential treated Nd as La. DFT has Nd with its 4f shell in the core, so the edges leave out any 4f levels.", "By our own rule, a cell is partly crystallised if its cations' strongest Bragg peak is over half a perfect crystal's. Glassy ones have 0.15 to 0.4 of it, and some lie between.", "The hybrid's gaps of these glasses can miss those of real films by about 2 eV either way. Silica's is 9.9 eV against a measured 8.9 (Afanas'ev and Stesmans, 2000)."], "quench_ps": 13.8, "partly_crystallised": false, "density_g_cm3": 4.986, "optical_permittivity_zz": 3.624, "gap_ev": {"r2scan": 3.133, "hse06": 4.041, "dielectric_dependent_pbe0": 4.984, "dielectric_dependent_pbe0_with_vibrations": 4.916}, "cations": {"Ca": {"anions_around": 4.824, "median_bond_angstrom": 2.305}, "Nd": {"anions_around": 5.808, "median_bond_angstrom": 2.401}}, "largest_force_left_ev_angstrom": 0.06, "structure_from_learned_potential": {"lattice_angstrom": [[12.246, 0.0, 0.0], [0.0, 12.246, 0.0], [0.0, 0.0, 12.246]], "sites_fractional": [["O", 0.4506, 0.0782, 0.1366], ["Ca", 0.5983, 0.1707, 0.7137], ["Ca", 0.1055, 0.8305, 0.4802], ["Ca", 0.1044, 0.2822, 0.7392], ["O", 0.3091, 0.6125, 0.9858], ["O", 0.6867, 0.0735, 0.2939], ["Nd", 0.0511, 0.6367, 0.7343], ["Ca", 0.5719, 0.9476, 0.2034], ["Ca", 0.7326, 0.6144, 0.8387], ["Nd", 0.8599, 0.3945, 0.7402], ["O", 0.9967, 0.2917, 0.1088], ["O", 0.2178, 0.0735, 0.8701], ["Ca", 0.0363, 0.0707, 0.4859], ["Nd", 0.3204, 0.051, 0.5917], ["O", 0.7543, 0.7833, 0.5115], ["O", 0.6552, 0.4709, 0.7245], ["O", 0.6781, 0.5412, 0.4292], ["O", 0.7229, 0.2971, 0.1072], ["Nd", 0.353, 0.2118, 0.8405], ["O", 0.9581, 0.552, 0.3705], ["Nd", 0.1563, 0.7222, 0.0415], ["Ca", 0.6265, 0.7143, 0.3973], ["O", 0.2598, 0.2201, 0.6553], ["O", 0.7907, 0.4364, 0.9118], ["O", 0.8619, 0.5976, 0.715], ["Nd", 0.2863, 0.3304, 0.4964], ["O", 0.4457, 0.9332, 0.3345], ["Nd", 0.1381, 0.9109, 0.8059], ["O", 0.5462, 0.3319, 0.2842], ["Ca", 0.4292, 0.5362, 0.0987], ["O", 0.8475, 0.4127, 0.553], ["O", 0.28, 0.841, 0.9219], ["Nd", 0.8454, 0.6096, 0.5237], ["O", 0.002, 0.2301, 0.5778], ["Nd", 0.9035, 0.878, 0.9728], ["O", 0.5729, 0.2307, 0.9003], ["O", 0.7704, 0.2121, 0.7303], ["Ca", 0.8622, 0.8576, 0.6477], ["O", 0.4382, 0.0809, 0.7228], ["Nd", 0.2501, 0.485, 0.8628], ["O", 0.9611, 0.231, 0.8439], ["Nd", 0.3149, 0.0655, 0.2914], ["Nd", 0.6623, 0.6944, 0.0977], ["O", 0.2023, 0.1347, 0.138], ["Nd", 0.9894, 0.3675, 0.4338], ["O", 0.396, 0.3923, 0.7942], ["Ca", 0.5574, 0.1799, 0.3887], ["O", 0.5779, 0.5683, 0.2109], ["O", 0.4918, 0.7981, 0.1051], ["Ca", 0.7747, 0.224, 0.9317], ["O", 0.9924, 0.7439, 0.5931], ["O", 0.4225, 0.4509, 0.5162], ["Nd", 0.5335, 0.2459, 0.1072], ["O", 0.943, 0.9428, 0.7949], ["O", 0.1511, 0.9636, 0.6187], ["O", 0.1947, 0.3023, 0.92], ["O", 0.8157, 0.5598, 0.153], ["O", 0.9903, 0.7806, 0.1267], ["O", 0.2392, 0.8681, 0.1731], ["Ca", 0.8968, 0.6968, 0.2542], ["O", 0.4556, 0.6775, 0.431], ["O", 0.8639, 0.022, 0.5549], ["O", 0.0509, 0.746, 0.8901], ["O", 0.0577, 0.4541, 0.7809], ["O", 0.1713, 0.991, 0.3836], ["Nd", 0.2969, 0.9875, 0.0321], ["Nd", 0.0613, 0.9413, 0.2221], ["Nd", 0.3674, 0.7656, 0.2858], ["Nd", 0.3214, 0.6158, 0.5574], ["O", 0.3736, 0.1637, 0.441], ["Ca", 0.7971, 0.2174, 0.5276], ["Nd", 0.5657, 0.4238, 0.8725], ["O", 0.9438, 0.0632, 0.3193], ["Ca", 0.9142, 0.1061, 0.7179], ["O", 0.1044, 0.52, 0.1104], ["Ca", 0.43, 0.7377, 0.9369], ["O", 0.8654, 0.0781, 0.0284], ["Ca", 0.6076, 0.4243, 0.5587], ["Nd", 0.0548, 0.1473, 0.9841], ["O", 0.2237, 0.7106, 0.4145], ["Nd", 0.716, 0.4378, 0.2664], ["O", 0.7613, 0.7605, 0.9425], ["O", 0.2476, 0.6282, 0.73], ["O", 0.3931, 0.3607, 0.0553], ["O", 0.8364, 0.2978, 0.3517], ["O", 0.5611, 0.5998, 0.9501], ["O", 0.6197, 0.2389, 0.5433], ["Nd", 0.1996, 0.3332, 0.1299], ["O", 0.0865, 0.9566, 0.0119], ["O", 0.7171, 0.8059, 0.2552], ["O", 0.3276, 0.5686, 0.2478], ["Nd", 0.84, 0.1726, 0.2032], ["Nd", 0.9301, 0.4566, 0.0466], ["Ca", 0.4728, 0.5045, 0.3468], ["O", 0.967, 0.837, 0.3545], ["Nd", 0.1532, 0.5562, 0.3198], ["O", 0.1799, 0.4904, 0.5065], ["O", 0.1748, 0.353, 0.3239], ["Nd", 0.8038, 0.9356, 0.3866]]}, "structure_after_r2scan": {"lattice_angstrom": [[12.17, -0.039, 0.135], [-0.039, 12.164, -0.277], [0.135, -0.277, 11.993]], "sites_fractional": [["O", 0.4507, 0.0651, 0.1348], ["Ca", 0.5981, 0.1707, 0.7196], ["Ca", 0.1066, 0.8332, 0.475], ["Ca", 0.1024, 0.298, 0.7558], ["O", 0.2996, 0.6142, 0.9906], ["O", 0.6875, 0.0569, 0.2998], ["Nd", 0.0511, 0.6356, 0.7249], ["Ca", 0.5721, 0.9306, 0.2046], ["Ca", 0.7135, 0.645, 0.8125], ["Nd", 0.8545, 0.4031, 0.7384], ["O", 0.0118, 0.3037, 0.1059], ["O", 0.2171, 0.0878, 0.8701], ["Ca", 0.0358, 0.0754, 0.4825], ["Nd", 0.3076, 0.0799, 0.6127], ["O", 0.7554, 0.7837, 0.5201], ["O", 0.6635, 0.4726, 0.7242], ["O", 0.6763, 0.5418, 0.4176], ["O", 0.7209, 0.2769, 0.1133], ["Nd", 0.3605, 0.2341, 0.8644], ["O", 0.9594, 0.5424, 0.3707], ["Nd", 0.15, 0.7393, 0.0317], ["Ca", 0.6244, 0.7193, 0.4079], ["O", 0.2612, 0.253, 0.6677], ["O", 0.7885, 0.4187, 0.9193], ["O", 0.861, 0.6011, 0.7109], ["Nd", 0.2805, 0.3364, 0.4961], ["O", 0.4417, 0.9237, 0.3363], ["Nd", 0.1392, 0.9171, 0.8045], ["O", 0.5524, 0.3169, 0.2952], ["Ca", 0.4212, 0.5206, 0.0883], ["O", 0.839, 0.4148, 0.5488], ["O", 0.287, 0.8439, 0.9107], ["Nd", 0.8456, 0.6081, 0.5167], ["O", 0.0025, 0.2397, 0.5805], ["Nd", 0.901, 0.8824, 0.9674], ["O", 0.5695, 0.2344, 0.9098], ["O", 0.7726, 0.2183, 0.73], ["Ca", 0.8706, 0.8614, 0.6478], ["O", 0.4343, 0.0937, 0.7382], ["Nd", 0.2558, 0.497, 0.853], ["O", 0.9611, 0.2367, 0.8539], ["Nd", 0.316, 0.0509, 0.2954], ["Nd", 0.67, 0.6752, 0.0981], ["O", 0.2003, 0.1317, 0.144], ["Nd", 0.9864, 0.3647, 0.4298], ["O", 0.4121, 0.4067, 0.8186], ["Ca", 0.5513, 0.1673, 0.3962], ["O", 0.5821, 0.5224, 0.1736], ["O", 0.4925, 0.768, 0.1227], ["Ca", 0.7802, 0.2259, 0.9351], ["O", 0.9949, 0.7412, 0.5869], ["O", 0.419, 0.4545, 0.5128], ["Nd", 0.5339, 0.2356, 0.1157], ["O", 0.948, 0.9565, 0.797], ["O", 0.1461, 0.9764, 0.6214], ["O", 0.1929, 0.3239, 0.9297], ["O", 0.8228, 0.5508, 0.1375], ["O", 0.9799, 0.7995, 0.1128], ["O", 0.2418, 0.8692, 0.1668], ["Ca", 0.9288, 0.6746, 0.2305], ["O", 0.4535, 0.676, 0.4221], ["O", 0.8657, 0.0196, 0.552], ["O", 0.0474, 0.7558, 0.8732], ["O", 0.0419, 0.4699, 0.8172], ["O", 0.1654, 0.9869, 0.3781], ["Nd", 0.2938, 0.9942, 0.0247], ["Nd", 0.0606, 0.945, 0.2166], ["Nd", 0.3642, 0.7565, 0.2788], ["Nd", 0.3167, 0.6158, 0.5466], ["O", 0.3621, 0.1613, 0.4462], ["Ca", 0.7948, 0.2152, 0.5256], ["Nd", 0.5914, 0.4258, 0.8846], ["O", 0.9408, 0.0585, 0.3185], ["Ca", 0.9203, 0.1142, 0.7148], ["O", 0.0777, 0.5772, 0.133], ["Ca", 0.4303, 0.7361, 0.9474], ["O", 0.8766, 0.0721, 0.0353], ["Ca", 0.6097, 0.4221, 0.5535], ["Nd", 0.0531, 0.1476, 0.986], ["O", 0.2209, 0.7068, 0.4087], ["Nd", 0.7284, 0.4281, 0.2516], ["O", 0.7504, 0.7705, 0.9456], ["O", 0.2464, 0.6333, 0.7252], ["O", 0.387, 0.3333, 0.0642], ["O", 0.8369, 0.2924, 0.3456], ["O", 0.5654, 0.6073, 0.9375], ["O", 0.6167, 0.2357, 0.5487], ["Nd", 0.2051, 0.3178, 0.1393], ["O", 0.0951, 0.9572, 0.0073], ["O", 0.7079, 0.7966, 0.2572], ["O", 0.3295, 0.5477, 0.2462], ["Nd", 0.825, 0.1544, 0.2106], ["Nd", 0.9558, 0.4564, 0.0211], ["Ca", 0.484, 0.497, 0.3381], ["O", 0.9716, 0.8282, 0.3466], ["Nd", 0.1528, 0.5516, 0.3184], ["O", 0.1709, 0.4936, 0.5176], ["O", 0.1682, 0.3516, 0.3299], ["Nd", 0.8109, 0.9207, 0.383]]}, "run_times": ["r²SCAN and HSE06 on the channel in our DFT code, 2 runs (3 to 12 atoms): 8 to 30 s each on 16 vCPUs (AMD EPYC, Intel Xeon).", "melt, quench and vibrations of the glass with PET-MAD, 6 runs (99 atoms): 1,667 to 2,069 s each on 4 vCPUs (AMD EPYC).", "r²SCAN relaxation of the glass in our DFT code, 6 runs (99 atoms): 126 to 979 s each on 16 vCPUs (AMD EPYC, Intel Xeon).", "levels of the glass in our DFT code, once with HSE06 and twice with dielectric-dependent PBE0, 6 runs (99 atoms): 242 to 639 s each on 16 vCPUs (AMD EPYC, Intel Xeon).", "melt and quench of the film with PET-MAD, 16 runs (120 atoms): 1,311 to 1,998 s each on 4 vCPUs (AMD EPYC).", "relaxation of the sheet on the film with PET-MAD and D3, 16 runs (156 atoms): 335 to 581 s each on 4 vCPUs (AMD EPYC).", "r²SCAN+rVV10 relaxation of the stack in our DFT code, 16 runs (156 atoms): 84 to 249 s each on 16 vCPUs (AMD EPYC, Intel Xeon)."]}